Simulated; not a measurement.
{"material": "amorphous Sc₂Si₂O₇ on GaN", "family": "amorphous insulators on GaN and silicon carbide", "design": {"channel": "GaN", "host": "Si", "guest": "Sc", "share": 0.5, "nitrogen": 0}, "what": "one periodic stack of amorphous Sc₂Si₂O₇ and GaN(0001), with two interfaces", "formula": "Ga120Sc22H18N120O86Si22", "method": "Quenched from the melt with the learned potential PET-MAD, and partly relaxed in r²SCAN with the channel's inner planes held. The barriers use this stack's line-up, HSE06 edges for the channel, and dielectric-dependent PBE0 edges for the vibrating glass. The channel is two mirrored halves, whose backs are capped with hydrogen and face each other across a gap.", "check_against_measurements": {"summary": "Barriers for holes were compared with 18 photoemission values from three groups, mostly of simple oxides on GaN. A change of insulator within one group's values was 0.63 eV off, against 1.03 eV for predicting no change, but among the metal oxides alone it was hardly better than predicting no change. Barriers for electrons failed the same check (1.6 eV off, no better than no change), and oxynitrides, the interface's own dipole and the other properties are unchecked.", "properties": {"barrier for holes": {"bar": "missed, with an error in a change of 0.63 eV, where 0.5 was allowed and predicting no change gives 1.03", "least_change_taken_as_resolved": "0.65 eV"}}, "failed": {"barrier for electrons": "an error in a change of 1.63 eV, against a bar of 0.50 and 1.60 for predicting no change"}}, "known_limit": "Against 12 measured cases on GaN and SiC, ten of this method's conduction edges were within about 0.8 eV, as often high as low. MgO's was about 3 eV too low, and that of an oxide of Al and Ti 1.5 eV too high. So a change in the barrier for electrons between insulators was no better than predicting none.", "caveats": ["By our own rule, a cell is partly crystallised if its cations' strongest Bragg peak is over half a perfect crystal's. Glassy ones have 0.15 to 0.4 of it, and some lie between.", "The hybrid's gaps of these glasses can miss those of real films by about 2 eV either way. Silica's is 9.9 eV against a measured 8.9 (Afanas'ev and Stesmans, 2000), and MgO's barriers on GaN are 2.3 eV for holes and 0.1 for electrons, against a measured 1.2 and 2.8 (Supardan and colleagues, 2019)."], "against_photoemission": "This very pair wasn't compared. In the check's SiO₂ on GaN, the barrier for holes is within 0.1 eV of the median of 2 series of measurements (whose values span 1.2 eV). This design may miss by another amount.", "quench_ps": 13.8, "partly_crystallised": false, "strongest_bragg_peak_of_the_cations": 0.203, "barriers_ev": {"electrons": 2.58, "holes": 1.727}, "r2scan_gap_at_one_k_point_ev": 2.377, "largest_force_left_ev_angstrom": 0.66, "structure_from_learned_potential": {"lattice_angstrom": [[9.567, 5.524, 0.0], [-9.567, 5.524, 0.0], [0.0, 0.0, 47.204]], "sites_fractional": [["Ga", 0.0051, 0.4997, 0.5975], ["Ga", 0.1607, 0.8294, 0.5957], ["Ga", 0.0038, 0.0016, 0.5935], ["Ga", 0.1647, 0.3333, 0.5926], ["Ga", 0.3357, 0.6687, 0.5966], ["Ga", 0.3305, 0.1753, 0.5948], ["Ga", 0.5085, 0.5008, 0.5961], ["Ga", 0.6661, 0.8372, 0.5953], ["Ga", 0.496, 0.0029, 0.5936], ["Ga", 0.663, 0.3274, 0.595], ["Ga", 0.8324, 0.6661, 0.5883], ["Ga", 0.8296, 0.1665, 0.5899], ["N", 0.1673, 0.6667, 0.582], ["N", 0.3254, 0.002, 0.5824], ["N", 0.1661, 0.1687, 0.5793], ["N", 0.3391, 0.5008, 0.5825], ["N", 0.4987, 0.8358, 0.5809], ["N", 0.5017, 0.3352, 0.5805], ["N", 0.6672, 0.6705, 0.5806], ["N", 0.8351, 0.9986, 0.5805], ["N", 0.6616, 0.1671, 0.5787], ["N", 0.8346, 0.4979, 0.583], ["N", 0.998, 0.8316, 0.5796], ["N", 0.0002, 0.3359, 0.5797], ["Ga", 0.167, 0.6665, 0.5404], ["Ga", 0.3319, 0.0004, 0.5402], ["Ga", 0.1671, 0.1671, 0.5388], ["Ga", 0.3348, 0.5008, 0.5403], ["Ga", 0.4994, 0.8334, 0.5398], ["Ga", 0.5, 0.3337, 0.5396], ["Ga", 0.6651, 0.6672, 0.5389], ["Ga", 0.8335, 0.9988, 0.5392], ["Ga", 0.6651, 0.1666, 0.5383], ["Ga", 0.834, 0.4978, 0.5397], ["Ga", 0.0013, 0.8343, 0.5385], ["Ga", 0.0008, 0.3345, 0.5389], ["N", 0.0, 0.5, 0.5258], ["N", 0.1667, 0.8333, 0.5258], ["N", 0.0, 0.0, 0.5258], ["N", 0.1667, 0.3333, 0.5258], ["N", 0.3333, 0.6667, 0.5258], ["N", 0.3333, 0.1667, 0.5258], ["N", 0.5, 0.5, 0.5258], ["N", 0.6667, 0.8333, 0.5258], ["N", 0.5, 0.0, 0.5258], ["N", 0.6667, 0.3333, 0.5258], ["N", 0.8333, 0.6667, 0.5258], ["N", 0.8333, 0.1667, 0.5258], ["Ga", 0.0, 0.5, 0.4844], ["Ga", 0.1667, 0.8333, 0.4844], ["Ga", 0.0, 0.0, 0.4844], ["Ga", 0.1667, 0.3333, 0.4844], ["Ga", 0.3333, 0.6667, 0.4844], ["Ga", 0.3333, 0.1667, 0.4844], ["Ga", 0.5, 0.5, 0.4844], ["Ga", 0.6667, 0.8333, 0.4844], ["Ga", 0.5, 0.0, 0.4844], ["Ga", 0.6667, 0.3333, 0.4844], ["Ga", 0.8333, 0.6667, 0.4844], ["Ga", 0.8333, 0.1667, 0.4844], ["N", 0.1667, 0.6667, 0.4708], ["N", 0.3333, 1.0, 0.4708], ["N", 0.1667, 0.1667, 0.4708], ["N", 0.3333, 0.5, 0.4708], ["N", 0.5, 0.8333, 0.4708], ["N", 0.5, 0.3333, 0.4708], ["N", 0.6667, 0.6667, 0.4708], ["N", 0.8333, 1.0, 0.4708], ["N", 0.6667, 0.1667, 0.4708], ["N", 0.8333, 0.5, 0.4708], ["N", 0.0, 0.8333, 0.4708], ["N", 1.0, 0.3333, 0.4708], ["Ga", 0.1667, 0.6667, 0.4293], ["Ga", 0.3333, 1.0, 0.4293], ["Ga", 0.1667, 0.1667, 0.4293], ["Ga", 0.3333, 0.5, 0.4293], ["Ga", 0.5, 0.8333, 0.4293], ["Ga", 0.5, 0.3333, 0.4293], ["Ga", 0.6667, 0.6667, 0.4293], ["Ga", 0.8333, 1.0, 0.4293], ["Ga", 0.6667, 0.1667, 0.4293], ["Ga", 0.8333, 0.5, 0.4293], ["Ga", 0.0, 0.8333, 0.4293], ["Ga", 1.0, 0.3333, 0.4293], ["N", 0.0, 0.5, 0.4158], ["N", 0.1667, 0.8333, 0.4158], ["N", 0.0, 0.0, 0.4158], ["N", 0.1667, 0.3333, 0.4158], ["N", 0.3333, 0.6667, 0.4158], ["N", 0.3333, 0.1667, 0.4158], ["N", 0.5, 0.5, 0.4158], ["N", 0.6667, 0.8333, 0.4158], ["N", 0.5, 0.0, 0.4158], ["N", 0.6667, 0.3333, 0.4158], ["N", 0.8333, 0.6667, 0.4158], ["N", 0.8333, 0.1667, 0.4158], ["Ga", 0.0, 0.5, 0.3743], ["Ga", 0.1667, 0.8333, 0.3743], ["Ga", 0.0, 0.0, 0.3743], ["Ga", 0.1667, 0.3333, 0.3743], ["Ga", 0.3333, 0.6667, 0.3743], ["Ga", 0.3333, 0.1667, 0.3743], ["Ga", 0.5, 0.5, 0.3743], ["Ga", 0.6667, 0.8333, 0.3743], ["Ga", 0.5, 0.0, 0.3743], ["Ga", 0.6667, 0.3333, 0.3743], ["Ga", 0.8333, 0.6667, 0.3743], ["Ga", 0.8333, 0.1667, 0.3743], ["N", 0.1667, 0.6667, 0.3608], ["N", 0.3333, 1.0, 0.3608], ["N", 0.1667, 0.1667, 0.3608], ["N", 0.3333, 0.5, 0.3608], ["N", 0.5, 0.8333, 0.3608], ["N", 0.5, 0.3333, 0.3608], ["N", 0.6667, 0.6667, 0.3608], ["N", 0.8333, 1.0, 0.3608], ["N", 0.6667, 0.1667, 0.3608], ["N", 0.8333, 0.5, 0.3608], ["N", 0.0, 0.8333, 0.3608], ["N", 1.0, 0.3333, 0.3608], ["H", 0.3333, 1.0, 0.3391], ["H", 0.1667, 0.1667, 0.3391], ["H", 0.3333, 0.5, 0.3391], ["H", 0.5, 0.8333, 0.3391], ["H", 0.6667, 0.6667, 0.3391], ["H", 0.6667, 0.1667, 0.3391], ["H", 0.8333, 0.5, 0.3391], ["H", 0.0, 0.8333, 0.3391], ["H", 1.0, 0.3333, 0.3391], ["Ga", 0.9975, 0.492, 0.0009], ["Ga", 0.1549, 0.8223, 0.9971], ["Ga", 0.9986, 0.9887, 0.9981], ["Ga", 0.1632, 0.3267, 0.0057], ["Ga", 0.3276, 0.6663, 0.9965], ["Ga", 0.3306, 0.168, 0.9966], ["Ga", 0.502, 0.5007, 0.0035], ["Ga", 0.655, 0.8183, 0.0003], ["Ga", 0.5, 0.9978, 0.0007], ["Ga", 0.6663, 0.3257, 0.0001], ["Ga", 0.8277, 0.6599, 0.9995], ["Ga", 0.8312, 0.1577, 0.0009], ["N", 0.1648, 0.6632, 0.0134], ["N", 0.3268, 0.996, 0.0104], ["N", 0.1632, 0.1605, 0.0135], ["N", 0.3308, 0.4993, 0.011], ["N", 0.4921, 0.8261, 0.0132], ["N", 0.5002, 0.3313, 0.0131], ["N", 0.6659, 0.6608, 0.0163], ["N", 0.8291, 0.9871, 0.0118], ["N", 0.6655, 0.1603, 0.0154], ["N", 0.8314, 0.4943, 0.0128], ["N", 0.9948, 0.8224, 0.0138], ["N", 0.9968, 0.325, 0.0148], ["Ga", 0.167, 0.6674, 0.0544], ["Ga", 0.3317, 0.999, 0.0535], ["Ga", 0.1663, 0.1639, 0.0552], ["Ga", 0.3338, 0.502, 0.0553], ["Ga", 0.4989, 0.8324, 0.0546], ["Ga", 0.5003, 0.332, 0.0548], ["Ga", 0.6681, 0.6669, 0.0564], ["Ga", 0.8332, 0.9978, 0.0541], ["Ga", 0.6665, 0.1659, 0.0557], ["Ga", 0.8329, 0.4997, 0.0545], ["Ga", 0.9997, 0.8315, 0.0546], ["Ga", 0.9983, 0.3324, 0.0561], ["N", 0.0, 0.5, 0.0686], ["N", 0.1667, 0.8333, 0.0686], ["N", 0.0, 0.0, 0.0686], ["N", 0.1667, 0.3333, 0.0686], ["N", 0.3333, 0.6667, 0.0686], ["N", 0.3333, 0.1667, 0.0686], ["N", 0.5, 0.5, 0.0686], ["N", 0.6667, 0.8333, 0.0686], ["N", 0.5, 0.0, 0.0686], ["N", 0.6667, 0.3333, 0.0686], ["N", 0.8333, 0.6667, 0.0686], ["N", 0.8333, 0.1667, 0.0686], ["Ga", 0.0, 0.5, 0.11], ["Ga", 0.1667, 0.8333, 0.11], ["Ga", 0.0, 0.0, 0.11], ["Ga", 0.1667, 0.3333, 0.11], ["Ga", 0.3333, 0.6667, 0.11], ["Ga", 0.3333, 0.1667, 0.11], ["Ga", 0.5, 0.5, 0.11], ["Ga", 0.6667, 0.8333, 0.11], ["Ga", 0.5, 0.0, 0.11], ["Ga", 0.6667, 0.3333, 0.11], ["Ga", 0.8333, 0.6667, 0.11], ["Ga", 0.8333, 0.1667, 0.11], ["N", 0.1667, 0.6667, 0.1236], ["N", 0.3333, 1.0, 0.1236], ["N", 0.1667, 0.1667, 0.1236], ["N", 0.3333, 0.5, 0.1236], ["N", 0.5, 0.8333, 0.1236], ["N", 0.5, 0.3333, 0.1236], ["N", 0.6667, 0.6667, 0.1236], ["N", 0.8333, 1.0, 0.1236], ["N", 0.6667, 0.1667, 0.1236], ["N", 0.8333, 0.5, 0.1236], ["N", 0.0, 0.8333, 0.1236], ["N", 1.0, 0.3333, 0.1236], ["Ga", 0.1667, 0.6667, 0.1651], ["Ga", 0.3333, 1.0, 0.1651], ["Ga", 0.1667, 0.1667, 0.1651], ["Ga", 0.3333, 0.5, 0.1651], ["Ga", 0.5, 0.8333, 0.1651], ["Ga", 0.5, 0.3333, 0.1651], ["Ga", 0.6667, 0.6667, 0.1651], ["Ga", 0.8333, 1.0, 0.1651], ["Ga", 0.6667, 0.1667, 0.1651], ["Ga", 0.8333, 0.5, 0.1651], ["Ga", 0.0, 0.8333, 0.1651], ["Ga", 1.0, 0.3333, 0.1651], ["N", 0.0, 0.5, 0.1786], ["N", 0.1667, 0.8333, 0.1786], ["N", 0.0, 0.0, 0.1786], ["N", 0.1667, 0.3333, 0.1786], ["N", 0.3333, 0.6667, 0.1786], ["N", 0.3333, 0.1667, 0.1786], ["N", 0.5, 0.5, 0.1786], ["N", 0.6667, 0.8333, 0.1786], ["N", 0.5, 0.0, 0.1786], ["N", 0.6667, 0.3333, 0.1786], ["N", 0.8333, 0.6667, 0.1786], ["N", 0.8333, 0.1667, 0.1786], ["Ga", 0.0, 0.5, 0.2201], ["Ga", 0.1667, 0.8333, 0.2201], ["Ga", 0.0, 0.0, 0.2201], ["Ga", 0.1667, 0.3333, 0.2201], ["Ga", 0.3333, 0.6667, 0.2201], ["Ga", 0.3333, 0.1667, 0.2201], ["Ga", 0.5, 0.5, 0.2201], ["Ga", 0.6667, 0.8333, 0.2201], ["Ga", 0.5, 0.0, 0.2201], ["Ga", 0.6667, 0.3333, 0.2201], ["Ga", 0.8333, 0.6667, 0.2201], ["Ga", 0.8333, 0.1667, 0.2201], ["N", 0.1667, 0.6667, 0.2336], ["N", 0.3333, 1.0, 0.2336], ["N", 0.1667, 0.1667, 0.2336], ["N", 0.3333, 0.5, 0.2336], ["N", 0.5, 0.8333, 0.2336], ["N", 0.5, 0.3333, 0.2336], ["N", 0.6667, 0.6667, 0.2336], ["N", 0.8333, 1.0, 0.2336], ["N", 0.6667, 0.1667, 0.2336], ["N", 0.8333, 0.5, 0.2336], ["N", 0.0, 0.8333, 0.2336], ["N", 1.0, 0.3333, 0.2336], ["H", 0.3333, 1.0, 0.2553], ["H", 0.1667, 0.1667, 0.2553], ["H", 0.3333, 0.5, 0.2553], ["H", 0.5, 0.8333, 0.2553], ["H", 0.6667, 0.6667, 0.2553], ["H", 0.6667, 0.1667, 0.2553], ["H", 0.8333, 0.5, 0.2553], ["H", 0.0, 0.8333, 0.2553], ["H", 1.0, 0.3333, 0.2553], ["O", 0.4886, 0.2572, 0.9162], ["O", 0.5366, 0.3421, 0.6796], ["O", 0.7877, 0.8447, 0.7257], ["O", 0.8706, 0.689, 0.7813], ["O", 0.4046, 0.3698, 0.7648], ["O", 0.7953, 0.5552, 0.662], ["Sc", 0.0864, 0.3324, 0.8189], ["O", 0.4713, 0.0373, 0.7721], ["O", 0.5692, 0.6597, 0.8179], ["O", 0.295, 0.6792, 0.9567], ["Sc", 0.0439, 0.5436, 0.8707], ["O", 0.9573, 0.8352, 0.8966], ["O", 0.5991, 0.6071, 0.6955], ["O", 0.0231, 0.4749, 0.6355], ["O", 0.5151, 0.8731, 0.9058], ["O", 0.1109, 0.7494, 0.9581], ["O", 0.3573, 0.4593, 0.6632], ["Si", 0.2995, 0.4509, 0.8649], ["O", 0.8253, 0.1623, 0.9624], ["Sc", 0.6585, 0.0123, 0.6527], ["O", 0.5794, 0.7087, 0.9674], ["O", 0.6699, 0.2259, 0.8146], ["O", 0.9942, 0.8969, 0.6796], ["O", 0.6286, 0.5789, 0.7464], ["Si", 0.6269, 0.2694, 0.9019], ["O", 0.6158, 0.443, 0.8142], ["O", 0.8915, 0.5785, 0.8543], ["Sc", 0.1095, 0.905, 0.9317], ["O", 0.9153, 0.0419, 0.8867], ["Si", 0.2611, 0.8953, 0.8677], ["O", 0.8302, 0.4043, 0.7008], ["Sc", 0.8976, 0.096, 0.7583], ["O", 0.2279, 0.3668, 0.7313], ["O", 0.6697, 0.159, 0.9171], ["Si", 0.9159, 0.8365, 0.7949], ["Si", 0.7197, 0.6793, 0.7204], ["O", 0.3446, 0.2349, 0.6332], ["O", 0.2076, 0.4307, 0.7871], ["O", 0.3678, 0.4198, 0.8364], ["O", 0.2089, 0.106, 0.9146], ["Sc", 0.782, 0.3013, 0.7356], ["O", 0.3313, 0.1473, 0.8026], ["O", 0.3417, 0.1683, 0.7255], ["O", 0.1389, 0.2966, 0.6315], ["O", 0.0504, 0.9703, 0.9632], ["O", 0.1366, 0.1778, 0.7745], ["Si", 0.2647, 0.3033, 0.6518], ["O", 0.0285, 0.4759, 0.9637], ["Sc", 0.978, 0.7791, 0.8556], ["Sc", 0.4899, 0.4004, 0.7199], ["Sc", 0.9645, 0.2836, 0.6527], ["O", 0.6218, 0.8628, 0.6857], ["O", 0.3403, 0.664, 0.6348], ["Sc", 0.8499, 0.9566, 0.6909], ["O", 0.3621, 0.7203, 0.6876], ["O", 0.784, 0.6501, 0.9618], ["Si", 0.2496, 0.3474, 0.7653], ["O", 0.084, 0.9391, 0.7959], ["Sc", 0.3922, 0.8749, 0.933], ["O", 0.925, 0.3837, 0.8308], ["Sc", 0.717, 0.399, 0.8507], ["Sc", 0.1698, 0.0635, 0.7035], ["Si", 0.0952, 0.916, 0.652], ["Sc", 0.71, 0.5021, 0.7747], ["Si", 0.5578, 0.9669, 0.759], ["O", 0.8645, 0.8211, 0.8283], ["O", 0.2295, 0.3151, 0.8839], ["Sc", 0.6938, 0.8585, 0.8168], ["O", 0.7566, 0.4174, 0.8944], ["Si", 0.6886, 0.6998, 0.9452], ["O", 0.1756, 0.9759, 0.8587], ["Sc", 0.1787, 0.5979, 0.6658], ["Si", 0.0751, 0.2952, 0.715], ["Si", 0.6841, 0.1545, 0.9518], ["Si", 0.535, 0.5127, 0.8301], ["Sc", 0.4226, 0.1878, 0.7639], ["O", 0.5521, 0.001, 0.9626], ["O", 0.5749, 0.9008, 0.7884], ["O", 0.1079, 0.7979, 0.6335], ["O", 0.3291, 0.0217, 0.948], ["Si", 0.8394, 0.8862, 0.8988], ["O", 0.6608, 0.2801, 0.9629], ["O", 0.1737, 0.4746, 0.8532], ["O", 0.1115, 0.1602, 0.8296], ["O", 0.7033, 0.7813, 0.8788], ["Si", 0.583, 0.6211, 0.8866], ["O", 0.6091, 0.3311, 0.7448], ["Sc", 0.4541, 0.1352, 0.6606], ["O", 0.3465, 0.2563, 0.9624], ["O", 0.8426, 0.924, 0.7829], ["O", 0.1044, 0.5918, 0.9121], ["O", 0.5905, 0.1985, 0.8702], ["O", 0.8444, 0.6429, 0.7147], ["O", 0.9649, 0.2937, 0.7382], ["O", 0.7108, 0.0869, 0.7471], ["O", 0.0117, 0.1167, 0.7185], ["O", 0.8311, 0.3978, 0.776], ["O", 0.6333, 0.3185, 0.6338], ["O", 0.8373, 0.1177, 0.6777], ["Si", 0.8295, 0.3033, 0.8028], ["O", 0.7828, 0.8556, 0.9313], ["Sc", 0.5957, 0.0115, 0.8775], ["O", 0.6043, 0.5923, 0.9192], ["Si", 0.3476, 0.1675, 0.9349], ["O", 0.5132, 0.0172, 0.6863], ["O", 0.6568, 0.9836, 0.8401], ["O", 0.4083, 0.9468, 0.8517], ["O", 0.2477, 0.0051, 0.6687], ["O", 0.0521, 0.6469, 0.6851], ["Si", 0.486, 0.8673, 0.6993], ["Sc", 0.1219, 0.1168, 0.8771], ["Sc", 0.5242, 0.0242, 0.816], ["O", 0.6519, 0.8388, 0.6339], ["O", 0.0862, 0.3875, 0.6875], ["O", 0.5829, 0.5332, 0.6336], ["O", 0.8999, 0.2082, 0.7942], ["O", 0.2689, 0.8894, 0.9018], ["O", 0.4252, 0.5883, 0.8805], ["O", 0.1481, 0.7383, 0.8565], ["Sc", 0.5007, 0.6621, 0.661], ["O", 0.0494, 0.0005, 0.6304], ["O", 0.1879, 0.209, 0.679], ["Si", 0.8873, 0.5644, 0.6905], ["O", 0.6038, 0.5215, 0.8629], ["Si", 0.6354, 0.4435, 0.6533], ["Si", 0.1261, 0.6133, 0.9457], ["Si", 0.1713, 0.1059, 0.8036], ["O", 0.5015, 0.0306, 0.6319], ["O", 0.4761, 0.8612, 0.7336], ["O", 0.8043, 0.1649, 0.6276]]}, "structure_after_r2scan": {"lattice_angstrom": [[9.567, 5.524, 0.0], [-9.567, 5.524, 0.0], [0.0, 0.0, 47.204]], "sites_fractional": [["Ga", 0.0092, 0.5057, 0.5975], ["Ga", 0.1638, 0.8347, 0.5966], ["Ga", 0.007, 0.0054, 0.5943], ["Ga", 0.1679, 0.337, 0.593], ["Ga", 0.3388, 0.6741, 0.5972], ["Ga", 0.3345, 0.1801, 0.5948], ["Ga", 0.5132, 0.5052, 0.5961], ["Ga", 0.6684, 0.8419, 0.5954], ["Ga", 0.4996, 0.0066, 0.5944], ["Ga", 0.667, 0.3313, 0.5952], ["Ga", 0.8317, 0.6685, 0.5896], ["Ga", 0.8346, 0.1716, 0.5905], ["N", 0.1708, 0.6725, 0.5822], ["N", 0.3293, 0.0063, 0.5828], ["N", 0.1689, 0.1722, 0.5796], ["N", 0.3423, 0.5053, 0.583], ["N", 0.5015, 0.8402, 0.581], ["N", 0.5058, 0.3389, 0.5805], ["N", 0.669, 0.6757, 0.5803], ["N", 0.8387, 0.0031, 0.5809], ["N", 0.6657, 0.1703, 0.5791], ["N", 0.8374, 0.5019, 0.583], ["N", 0.9994, 0.8342, 0.5805], ["N", 0.0046, 0.3412, 0.58], ["Ga", 0.1675, 0.6675, 0.5406], ["Ga", 0.3325, 0.0009, 0.5405], ["Ga", 0.1673, 0.1674, 0.539], ["Ga", 0.3354, 0.5016, 0.5406], ["Ga", 0.4997, 0.8341, 0.54], ["Ga", 0.5007, 0.3341, 0.5396], ["Ga", 0.6656, 0.668, 0.539], ["Ga", 0.8339, 0.9994, 0.5396], ["Ga", 0.6654, 0.1668, 0.5387], ["Ga", 0.8343, 0.4986, 0.5399], ["Ga", 0.0013, 0.8345, 0.5391], ["Ga", 0.0013, 0.3352, 0.5391], ["N", 0.0, 0.5, 0.5258], ["N", 0.1667, 0.8333, 0.5258], ["N", 0.0, 0.0, 0.5258], ["N", 0.1667, 0.3333, 0.5258], ["N", 0.3333, 0.6667, 0.5258], ["N", 0.3333, 0.1667, 0.5258], ["N", 0.5, 0.5, 0.5258], ["N", 0.6667, 0.8333, 0.5258], ["N", 0.5, 0.0, 0.5258], ["N", 0.6667, 0.3333, 0.5258], ["N", 0.8333, 0.6667, 0.5258], ["N", 0.8333, 0.1667, 0.5258], ["Ga", 0.0, 0.5, 0.4844], ["Ga", 0.1667, 0.8333, 0.4844], ["Ga", 0.0, 0.0, 0.4844], ["Ga", 0.1667, 0.3333, 0.4844], ["Ga", 0.3333, 0.6667, 0.4844], ["Ga", 0.3333, 0.1667, 0.4844], ["Ga", 0.5, 0.5, 0.4844], ["Ga", 0.6667, 0.8333, 0.4844], ["Ga", 0.5, 0.0, 0.4844], ["Ga", 0.6667, 0.3333, 0.4844], ["Ga", 0.8333, 0.6667, 0.4844], ["Ga", 0.8333, 0.1667, 0.4844], ["N", 0.1667, 0.6667, 0.4708], ["N", 0.3333, 1.0, 0.4708], ["N", 0.1667, 0.1667, 0.4708], ["N", 0.3333, 0.5, 0.4708], ["N", 0.5, 0.8333, 0.4708], ["N", 0.5, 0.3333, 0.4708], ["N", 0.6667, 0.6667, 0.4708], ["N", 0.8333, 1.0, 0.4708], ["N", 0.6667, 0.1667, 0.4708], ["N", 0.8333, 0.5, 0.4708], ["N", 0.0, 0.8333, 0.4708], ["N", 1.0, 0.3333, 0.4708], ["Ga", 0.1667, 0.6667, 0.4293], ["Ga", 0.3333, 1.0, 0.4293], ["Ga", 0.1667, 0.1667, 0.4293], ["Ga", 0.3333, 0.5, 0.4293], ["Ga", 0.5, 0.8333, 0.4293], ["Ga", 0.5, 0.3333, 0.4293], ["Ga", 0.6667, 0.6667, 0.4293], ["Ga", 0.8333, 1.0, 0.4293], ["Ga", 0.6667, 0.1667, 0.4293], ["Ga", 0.8333, 0.5, 0.4293], ["Ga", 0.0, 0.8333, 0.4293], ["Ga", 1.0, 0.3333, 0.4293], ["N", 0.0, 0.5, 0.4158], ["N", 0.1667, 0.8333, 0.4158], ["N", 0.0, 0.0, 0.4158], ["N", 0.1667, 0.3333, 0.4158], ["N", 0.3333, 0.6667, 0.4158], ["N", 0.3333, 0.1667, 0.4158], ["N", 0.5, 0.5, 0.4158], ["N", 0.6667, 0.8333, 0.4158], ["N", 0.5, 0.0, 0.4158], ["N", 0.6667, 0.3333, 0.4158], ["N", 0.8333, 0.6667, 0.4158], ["N", 0.8333, 0.1667, 0.4158], ["Ga", 0.0, 0.5, 0.3743], ["Ga", 0.1667, 0.8333, 0.3743], ["Ga", 0.0, 0.0, 0.3743], ["Ga", 0.1667, 0.3333, 0.3743], ["Ga", 0.3333, 0.6667, 0.3743], ["Ga", 0.3333, 0.1667, 0.3743], ["Ga", 0.5, 0.5, 0.3743], ["Ga", 0.6667, 0.8333, 0.3743], ["Ga", 0.5, 0.0, 0.3743], ["Ga", 0.6667, 0.3333, 0.3743], ["Ga", 0.8333, 0.6667, 0.3743], ["Ga", 0.8333, 0.1667, 0.3743], ["N", 0.1667, 0.6667, 0.3608], ["N", 0.3333, 1.0, 0.3608], ["N", 0.1667, 0.1667, 0.3608], ["N", 0.3333, 0.5, 0.3608], ["N", 0.5, 0.8333, 0.3608], ["N", 0.5, 0.3333, 0.3608], ["N", 0.6667, 0.6667, 0.3608], ["N", 0.8333, 1.0, 0.3608], ["N", 0.6667, 0.1667, 0.3608], ["N", 0.8333, 0.5, 0.3608], ["N", 0.0, 0.8333, 0.3608], ["N", 1.0, 0.3333, 0.3608], ["H", 0.3333, 1.0, 0.3391], ["H", 0.1667, 0.1667, 0.3391], ["H", 0.3333, 0.5, 0.3391], ["H", 0.5, 0.8333, 0.3391], ["H", 0.6667, 0.6667, 0.3391], ["H", 0.6667, 0.1667, 0.3391], ["H", 0.8333, 0.5, 0.3391], ["H", 0.0, 0.8333, 0.3391], ["H", 1.0, 0.3333, 0.3391], ["Ga", 0.9956, 0.4935, 0.9999], ["Ga", 0.159, 0.823, 0.9993], ["Ga", 0.9988, 0.9905, 0.9988], ["Ga", 0.1666, 0.3272, 0.0044], ["Ga", 0.3287, 0.6645, 0.9984], ["Ga", 0.3323, 0.1583, 0.9987], ["Ga", 0.4852, 0.4798, 0.9971], ["Ga", 0.6544, 0.8159, 0.0006], ["Ga", 0.4978, 0.9952, 0.0006], ["Ga", 0.6651, 0.3255, 0.0018], ["Ga", 0.8244, 0.6605, 0.9995], ["Ga", 0.8282, 0.155, 0.0], ["N", 0.1631, 0.6603, 0.0139], ["N", 0.3275, 0.9895, 0.0129], ["N", 0.1669, 0.1615, 0.0135], ["N", 0.3303, 0.4986, 0.0123], ["N", 0.4936, 0.8272, 0.0134], ["N", 0.4965, 0.3237, 0.0137], ["N", 0.6533, 0.6483, 0.0141], ["N", 0.8286, 0.9869, 0.0122], ["N", 0.6642, 0.1575, 0.0153], ["N", 0.8311, 0.496, 0.0131], ["N", 0.9952, 0.8235, 0.0137], ["N", 0.9969, 0.3251, 0.0128], ["Ga", 0.1666, 0.6666, 0.0548], ["Ga", 0.3325, 0.9983, 0.0545], ["Ga", 0.167, 0.1648, 0.0552], ["Ga", 0.3351, 0.5019, 0.0548], ["Ga", 0.4991, 0.8328, 0.0548], ["Ga", 0.4996, 0.3328, 0.0547], ["Ga", 0.6649, 0.6635, 0.0548], ["Ga", 0.8329, 0.9979, 0.0542], ["Ga", 0.6661, 0.1654, 0.0556], ["Ga", 0.8331, 0.5004, 0.0546], ["Ga", 0.9995, 0.8316, 0.0547], ["Ga", 0.9987, 0.3326, 0.0551], ["N", 0.0, 0.5, 0.0686], ["N", 0.1667, 0.8333, 0.0686], ["N", 0.0, 0.0, 0.0686], ["N", 0.1667, 0.3333, 0.0686], ["N", 0.3333, 0.6667, 0.0686], ["N", 0.3333, 0.1667, 0.0686], ["N", 0.5, 0.5, 0.0686], ["N", 0.6667, 0.8333, 0.0686], ["N", 0.5, 0.0, 0.0686], ["N", 0.6667, 0.3333, 0.0686], ["N", 0.8333, 0.6667, 0.0686], ["N", 0.8333, 0.1667, 0.0686], ["Ga", 0.0, 0.5, 0.11], ["Ga", 0.1667, 0.8333, 0.11], ["Ga", 0.0, 0.0, 0.11], ["Ga", 0.1667, 0.3333, 0.11], ["Ga", 0.3333, 0.6667, 0.11], ["Ga", 0.3333, 0.1667, 0.11], ["Ga", 0.5, 0.5, 0.11], ["Ga", 0.6667, 0.8333, 0.11], ["Ga", 0.5, 0.0, 0.11], ["Ga", 0.6667, 0.3333, 0.11], ["Ga", 0.8333, 0.6667, 0.11], ["Ga", 0.8333, 0.1667, 0.11], ["N", 0.1667, 0.6667, 0.1236], ["N", 0.3333, 1.0, 0.1236], ["N", 0.1667, 0.1667, 0.1236], ["N", 0.3333, 0.5, 0.1236], ["N", 0.5, 0.8333, 0.1236], ["N", 0.5, 0.3333, 0.1236], ["N", 0.6667, 0.6667, 0.1236], ["N", 0.8333, 1.0, 0.1236], ["N", 0.6667, 0.1667, 0.1236], ["N", 0.8333, 0.5, 0.1236], ["N", 0.0, 0.8333, 0.1236], ["N", 1.0, 0.3333, 0.1236], ["Ga", 0.1667, 0.6667, 0.1651], ["Ga", 0.3333, 1.0, 0.1651], ["Ga", 0.1667, 0.1667, 0.1651], ["Ga", 0.3333, 0.5, 0.1651], ["Ga", 0.5, 0.8333, 0.1651], ["Ga", 0.5, 0.3333, 0.1651], ["Ga", 0.6667, 0.6667, 0.1651], ["Ga", 0.8333, 1.0, 0.1651], ["Ga", 0.6667, 0.1667, 0.1651], ["Ga", 0.8333, 0.5, 0.1651], ["Ga", 0.0, 0.8333, 0.1651], ["Ga", 1.0, 0.3333, 0.1651], ["N", 0.0, 0.5, 0.1786], ["N", 0.1667, 0.8333, 0.1786], ["N", 0.0, 0.0, 0.1786], ["N", 0.1667, 0.3333, 0.1786], ["N", 0.3333, 0.6667, 0.1786], ["N", 0.3333, 0.1667, 0.1786], ["N", 0.5, 0.5, 0.1786], ["N", 0.6667, 0.8333, 0.1786], ["N", 0.5, 0.0, 0.1786], ["N", 0.6667, 0.3333, 0.1786], ["N", 0.8333, 0.6667, 0.1786], ["N", 0.8333, 0.1667, 0.1786], ["Ga", 0.0, 0.5, 0.2201], ["Ga", 0.1667, 0.8333, 0.2201], ["Ga", 0.0, 0.0, 0.2201], ["Ga", 0.1667, 0.3333, 0.2201], ["Ga", 0.3333, 0.6667, 0.2201], ["Ga", 0.3333, 0.1667, 0.2201], ["Ga", 0.5, 0.5, 0.2201], ["Ga", 0.6667, 0.8333, 0.2201], ["Ga", 0.5, 0.0, 0.2201], ["Ga", 0.6667, 0.3333, 0.2201], ["Ga", 0.8333, 0.6667, 0.2201], ["Ga", 0.8333, 0.1667, 0.2201], ["N", 0.1667, 0.6667, 0.2336], ["N", 0.3333, 1.0, 0.2336], ["N", 0.1667, 0.1667, 0.2336], ["N", 0.3333, 0.5, 0.2336], ["N", 0.5, 0.8333, 0.2336], ["N", 0.5, 0.3333, 0.2336], ["N", 0.6667, 0.6667, 0.2336], ["N", 0.8333, 1.0, 0.2336], ["N", 0.6667, 0.1667, 0.2336], ["N", 0.8333, 0.5, 0.2336], ["N", 0.0, 0.8333, 0.2336], ["N", 1.0, 0.3333, 0.2336], ["H", 0.3333, 1.0, 0.2553], ["H", 0.1667, 0.1667, 0.2553], ["H", 0.3333, 0.5, 0.2553], ["H", 0.5, 0.8333, 0.2553], ["H", 0.6667, 0.6667, 0.2553], ["H", 0.6667, 0.1667, 0.2553], ["H", 0.8333, 0.5, 0.2553], ["H", 0.0, 0.8333, 0.2553], ["H", 1.0, 0.3333, 0.2553], ["O", 0.5171, 0.3211, 0.9213], ["O", 0.552, 0.3608, 0.6795], ["O", 0.8119, 0.8662, 0.7265], ["O", 0.9029, 0.7368, 0.7824], ["O", 0.4341, 0.4037, 0.765], ["O", 0.8114, 0.5696, 0.6623], ["Sc", 0.1366, 0.3917, 0.8191], ["O", 0.5145, 0.0854, 0.7741], ["O", 0.6118, 0.7154, 0.8194], ["O", 0.3012, 0.6777, 0.959], ["Sc", 0.0786, 0.5913, 0.8705], ["O", 0.9988, 0.8802, 0.9023], ["O", 0.6159, 0.6286, 0.6958], ["O", 0.037, 0.495, 0.6357], ["O", 0.5522, 0.8968, 0.905], ["O", 0.1566, 0.7974, 0.9584], ["O", 0.3814, 0.4835, 0.6589], ["Si", 0.3445, 0.5111, 0.8652], ["O", 0.8074, 0.1554, 0.9617], ["Sc", 0.6755, 0.0305, 0.6535], ["O", 0.5961, 0.7448, 0.9647], ["O", 0.7203, 0.2845, 0.8203], ["O", 0.0145, 0.9237, 0.6816], ["O", 0.6494, 0.6079, 0.747], ["Si", 0.6387, 0.3115, 0.9043], ["O", 0.6476, 0.4907, 0.8137], ["O", 0.9193, 0.6206, 0.8572], ["Sc", 0.1557, 0.9686, 0.9354], ["O", 0.9616, 0.0889, 0.8897], ["Si", 0.2937, 0.951, 0.8706], ["O", 0.8525, 0.4215, 0.7005], ["Sc", 0.9393, 0.1477, 0.7617], ["O", 0.2595, 0.4023, 0.7311], ["O", 0.6652, 0.1845, 0.9175], ["Si", 0.9504, 0.8831, 0.7967], ["Si", 0.7383, 0.7024, 0.7204], ["O", 0.3552, 0.2477, 0.6327], ["O", 0.25, 0.4845, 0.786], ["O", 0.4031, 0.4744, 0.8359], ["O", 0.2428, 0.1737, 0.9191], ["Sc", 0.8121, 0.3366, 0.7375], ["O", 0.3661, 0.1923, 0.8046], ["O", 0.3656, 0.1967, 0.727], ["O", 0.1485, 0.3089, 0.6322], ["O", 0.0503, 0.9944, 0.963], ["O", 0.1688, 0.2261, 0.7768], ["Si", 0.282, 0.3233, 0.6511], ["O", 0.0186, 0.5111, 0.9616], ["Sc", 0.0008, 0.8225, 0.8603], ["Sc", 0.5155, 0.4267, 0.7201], ["Sc", 0.9786, 0.3063, 0.6538], ["O", 0.644, 0.8875, 0.6873], ["O", 0.3507, 0.6881, 0.6354], ["Sc", 0.8745, 0.9883, 0.6937], ["O", 0.3838, 0.7453, 0.6896], ["O", 0.8035, 0.684, 0.9619], ["Si", 0.284, 0.3915, 0.7652], ["O", 0.1185, 0.9882, 0.7977], ["Sc", 0.4079, 0.8549, 0.9296], ["O", 0.9855, 0.4513, 0.8306], ["Sc", 0.7372, 0.4419, 0.8533], ["Sc", 0.1953, 0.0937, 0.7043], ["Si", 0.1092, 0.9353, 0.6533], ["Sc", 0.7462, 0.5469, 0.7746], ["Si", 0.5955, 0.0077, 0.7613], ["O", 0.9031, 0.8692, 0.8302], ["O", 0.2815, 0.3804, 0.8856], ["Sc", 0.736, 0.9153, 0.8208], ["O", 0.7803, 0.4502, 0.8966], ["Si", 0.7129, 0.738, 0.9451], ["O", 0.2061, 0.0294, 0.8635], ["Sc", 0.1956, 0.6247, 0.6662], ["Si", 0.1046, 0.3296, 0.7156], ["Si", 0.6721, 0.1615, 0.9519], ["Si", 0.5709, 0.5636, 0.8295], ["Sc", 0.452, 0.2252, 0.7651], ["O", 0.5292, 0.0096, 0.9605], ["O", 0.6166, 0.9526, 0.7919], ["O", 0.1242, 0.8175, 0.635], ["O", 0.346, 0.1225, 0.9604], ["Si", 0.8829, 0.9338, 0.902], ["O", 0.6645, 0.2931, 0.9643], ["O", 0.2181, 0.5337, 0.8542], ["O", 0.1523, 0.2138, 0.8318], ["O", 0.761, 0.8268, 0.8788], ["Si", 0.6269, 0.6727, 0.886], ["O", 0.6386, 0.365, 0.7456], ["Sc", 0.4706, 0.1512, 0.6609], ["O", 0.3811, 0.3678, 0.9645], ["O", 0.8775, 0.9723, 0.7853], ["O", 0.1574, 0.6498, 0.9129], ["O", 0.5896, 0.2444, 0.8725], ["O", 0.8544, 0.6521, 0.7155], ["O", 0.0007, 0.3363, 0.7395], ["O", 0.7482, 0.1257, 0.749], ["O", 0.0394, 0.152, 0.72], ["O", 0.8637, 0.4402, 0.7775], ["O", 0.6477, 0.3276, 0.6345], ["O", 0.8548, 0.1423, 0.6788], ["Si", 0.875, 0.3602, 0.8056], ["O", 0.8051, 0.8959, 0.9321], ["Sc", 0.5982, 0.05, 0.8797], ["O", 0.6377, 0.6339, 0.9181], ["Si", 0.3766, 0.2587, 0.9403], ["O", 0.5318, 0.0387, 0.6875], ["O", 0.6858, 0.0352, 0.8444], ["O", 0.43, 0.9906, 0.8513], ["O", 0.2639, 0.0275, 0.6694], ["O", 0.0677, 0.6705, 0.6859], ["Si", 0.5095, 0.8925, 0.7015], ["Sc", 0.1661, 0.1804, 0.8792], ["Sc", 0.5646, 0.0796, 0.8178], ["O", 0.6573, 0.8515, 0.6341], ["O", 0.1117, 0.4153, 0.6874], ["O", 0.6089, 0.5461, 0.6315], ["O", 0.9396, 0.2595, 0.7971], ["O", 0.3335, 0.96, 0.9043], ["O", 0.474, 0.6518, 0.8789], ["O", 0.1754, 0.7921, 0.8618], ["Sc", 0.5156, 0.6869, 0.662], ["O", 0.0554, 0.0117, 0.6313], ["O", 0.2177, 0.2416, 0.6803], ["Si", 0.9031, 0.5809, 0.6907], ["O", 0.6363, 0.5653, 0.8626], ["Si", 0.6524, 0.4569, 0.653], ["Si", 0.1436, 0.645, 0.9469], ["Si", 0.207, 0.1544, 0.8057], ["O", 0.5139, 0.0417, 0.6325], ["O", 0.5106, 0.8986, 0.7362], ["O", 0.8216, 0.1799, 0.6282]]}, "definitions": "The barrier for holes is the channel's valence edge less the insulator's, and that for electrons is the insulator's conduction edge less the channel's. By our own rule, the glass's valence edge passes over one filled level for every 20 anions, which in oxides usually puts it 0.2 to 0.7 eV under the highest, and with nitrogen can put it further. Its conduction edge passes over up to as many empty levels that are spread over fewer than ten atoms.", "run_times": ["r²SCAN and HSE06 on the channel's crystal (4 atoms): 11 s on 16 vCPUs (Intel Xeon).", "melt, quench and vibrations of the glass with PET-MAD, 6 runs (110 atoms): 1,724 to 2,504 s each on 4 vCPUs (AMD EPYC).", "r²SCAN relaxation of the glass in the DFT code, 6 runs (110 atoms): 144 to 370 s each on 16 vCPUs (AMD EPYC, Intel Xeon).", "levels of the glass in the DFT code, once with HSE06 and twice with dielectric-dependent PBE0, 6 runs (110 atoms): 204 to 1,012 s each on 16 vCPUs (AMD EPYC).", "melt and quench of the insulator on the channel with PET-MAD, 10 runs (298 atoms): 1,475 to 3,353 s each on 16 vCPUs (AMD EPYC).", "r²SCAN relaxation of the stack in the DFT code, 10 runs (388 atoms): 315 to 712 s each on 16 vCPUs (AMD EPYC, Intel Xeon)."]}